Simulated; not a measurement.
{"formula": "Li2BeSiO4", "space_group": "Pc", "property": "surface energy and band edges", "of": {"face": "(0 1 1)", "terminations": ["half a plane of Li, with LiO at 0.58 Å beneath it as cut", "half a plane of Li, with O at 0.27 Å beneath it as cut"]}, "method": {"name": "r²SCAN on a slab, with HSE06 for the band edges that are marked so", "program": "dft", "known_error": "In our tests on ten faces, ionisation energies were on average 0.4 eV off in HSE06 and 0.8 in r²SCAN, and up to 1.1 and 1.7 too low (MgO), and seven faces' affinities 0.3 and 0.4 eV off on average, and up to 0.9 and 1.2; the surface energy is untested."}, "notes": ["The band edges are the crystal's own, and leave out the face's states in the gap, which either side may hold.", "The cut leaves half of one plane on each side, and a face that ends in a whole plane can have very different values.", "The cut breaks 13.6 Li–O (1.93 to 1.99 Å) and 5.4 Be–O (1.65 to 1.66 Å) bonds per nm², for the two new faces together.", "The slab's two sides differ, so its energy and stress are their means, and any pair of numbers is in the order of the terminations.", "The slab is bare and stoichiometric. A learned potential (PET-OMat) chose its cut and starting positions, from which r²SCAN relaxed it, with its middle held. A reconstruction may have been missed.", "The remaining notes are on the crystal's structure and ground state.", "The gap in r²SCAN is typically 20 to 30% too narrow, by our tests."], "caution": "Some of these results are doubtful; see the notes after them.", "structure": {"cell": {"a": 4.691, "b": 4.933, "c": 7.675, "beta": 127.68}, "sites": [["Li", "2a", 0, 0.1649, 0], ["Li", "2a", 0.2525, 0.3243, 0.7523], ["Be", "2a", 0.5118, 0.1792, 0.5012], ["Si", "2a", 0.7609, 0.3209, 0.2501], ["O", "2a", 0.1371, 0.3006, 0.2805], ["O", "2a", 0.4536, 0.1423, 0.0341], ["O", "2a", 0.6398, 0.361, 0.7197], ["O", "2a", 0.8272, 0.1995, 0.4697]], "relaxed_in": "r²SCAN", "starting_structure": "a calculated one from the Materials Project", "slab": {"atoms": 160, "thickness_A": 19.1, "surface_cell": {"a": 7.82, "b": 9.38, "gamma": 90.0}}}, "values": {"mean_surface_energy_J_per_m2": 1.0, "ionisation_energy_eV": [6.51, 7.64], "electron_affinity_eV": [-0.41, 0.72], "ionisation_energy_hse06_eV": [7.35, 8.48], "electron_affinity_hse06_eV": [-0.69, 0.44], "filled_surface_states_above_valence_top_eV": 0.47, "empty_surface_states_below_conduction_bottom_eV": 1.21, "mean_tensile_surface_stress_averaged_over_directions_N_per_m": -0.4, "outer_atoms_move_out_from_slab_middle_A": [{"Li": -0.95}, {"Li": -0.04}]}, "ground_state": {"method": "r²SCAN", "program": "dft", "energy_above_hull_meV_per_atom": 0, "magnetic_order": "none"}, "notes_on_the_results": {"notes": ["Those differ slightly, which adds to the error of any difference between the runs, and can by itself fail a check.", "Relaxing moves Li atoms by up to 1.4 Å, so the values are of a face that has rearranged, and may no longer end as it was cut.", "The lowest of the face's empty states lies only 0.81 eV under the lower of the two vacuum levels. If it's on that side, it may reach well outside the face.", "The gap is wider than any in our tests, so the band edges may be off by more than in those.", "Another cut of this face, which the learned potential puts about as low or lower, wasn't calculated to the end or failed a check."]}, "run_times": {"this_property": ["The learned potential PET-OMat, first guess at the structure, which DFT may not use (16 atoms): 10 s on 4 vCPUs (AMD EPYC).", "The learned potential PET-OMat, screening and relaxations of candidate slabs, 4 runs (at most 128 atoms): from 2.6 min (1 face) to 14 min (16 faces) on 16 vCPUs (AMD EPYC), summing to 23 min.", "r²SCAN relaxation in a fixed cell, 4 runs (cell with vacuum): from 29 s (48 atoms, 12 k-points, 5 steps) to 2.4 min (160 atoms, 6 k-points, 5 steps) on 16 vCPUs (Intel Xeon), summing to 4.4 min.", "r²SCAN single point, 14 runs: from 11 s (96 atoms, 4 k-points, cell with vacuum) to 13 min (192 atoms, 36 k-points, cell with vacuum) on 16 vCPUs, summing to 29 min.", "r²SCAN single point, 5 runs: from 13 s (16 atoms, 85 k-points) to 21 s (48 atoms, 6 k-points, cell with vacuum) on 4 vCPUs (Intel Xeon), summing to 81 s.", "r²SCAN single point with band energies, 2 runs (cell with vacuum): 35 s (80 atoms, 20 k-points, bands at 29 k-points) and 2.7 min (160 atoms, 9 k-points, bands at 17 k-points) on 16 vCPUs.", "r²SCAN single point with band energies, 2 runs (16 atoms, bands at 1 k-point): 7 s (36 k-points) and 7 s (54 k-points) on 4 vCPUs (Intel Xeon).", "HSE06 single point with band energies (16 atoms, 36 k-points, bands at 2 k-points): 13 s on 16 vCPUs (Intel Xeon).", "HSE06 single point, 2 runs (cell with vacuum): 47 s (48 atoms, 6 k-points) and 5.1 min (96 atoms, 4 k-points) on 16 vCPUs (Intel Xeon).", "r²SCAN single point, 2 runs (80 atoms, cell with vacuum): 82 s (15 k-points) and 5.8 min (88 k-points) on 16 vCPUs (Intel Xeon).", "Together these used 20 vCPU-hours.", "These runs were for 5 cuts of its faces together."]}}